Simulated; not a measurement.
{"formula": "SnH2F4", "space_group": "Cc", "property": "refractive index and optical absorption", "method": {"name": "r²SCAN+rVV10 by independent particles, moved to HSE06's gap, without excitons, local fields, phonons or spin–orbit coupling", "program": "dft", "known_error": "In our tests on 54 crystals with direct gaps over 1.2 eV, it missed the refractive index measured below the gap by 3% on average, while Abbe numbers were about a quarter too high, and absorption near the edge was often only half the measured."}, "notes": ["Local fields would lower the index and the absorption most for light polarised perpendicular to its layers. In our tests on four layered semiconductors, that index less the one within the layers was 0.2 to 0.6 too high, so a large birefringence may be half the real one, and a small one many times too small or of the wrong sign.", "The onsets rest on HSE06's gap, which is too narrow in such halides, and leave out excitons, which lower a real edge and so take back part of that error. In our tests on five, that gap lay from 1.5 eV under the measured edge of absorption to 0.3 above it.", "Coordinates of k are in the reciprocal axes of the conventional cell.", "The remaining notes are on the crystal's structure and ground state.", "The gap of a halide in r²SCAN+rVV10 is typically 25 to 35% too narrow, by our tests."], "caution": "Some of these results are doubtful; see the notes after them.", "values": {"refractive_index_at_long_wavelengths": 1.58, "electronic_permittivity": 2.5, "refractive_index_at_589_nm": 1.61, "refractive_index_at_589_nm_by_polarisation": {"at 33° from c": 1.58, "along b": 1.59, "at 21° from a": 1.65}, "birefringence_at_long_wavelengths": 0.066, "birefringence_at_589_nm": 0.072, "abbe_number": 33, "onset_of_direct_absorption_at_1_per_μm_eV": 5.79, "onset_above_band_gap_eV": 0.08, "onset_of_direct_absorption_at_10_per_μm_eV": 6.13, "direct_absorption_at_589_nm_per_μm": 0, "efficiency_of_an_ideal_solar_cell_0.5_μm_thick_by_direct_absorption_percent": 0.0}, "structure": {"cell": {"a": 5.197, "b": 10.201, "c": 7.037, "beta": 102.17}, "sites": [["Sn", "4a", 0, 0.1407, 0], ["H", "4a", 0.0185, 0.4541, 0.6941], ["H", "4a", 0.4179, 0.2586, 0.8759], ["F", "4a", -0.0275, 0.2778, 0.2142], ["F", "4a", 0.2078, 0.4597, 0.6721], ["F", "4a", 0.2811, -0.0547, 0.7248], ["F", "4a", 0.3714, 0.2766, 0.0083]], "relaxed_in": "r²SCAN+rVV10", "starting_structure": "a calculated one from the Alexandria database"}, "ground_state": {"method": "r²SCAN+rVV10", "program": "dft", "energy_above_hull_meV_per_atom": 44, "magnetic_order": "none"}, "notes_on_the_results": {"notes": ["Every transition is moved up by 0.85 eV, which makes the least direct gap 5.78 eV, as in HSE06. The band gap in HSE06 is 5.71 eV, and without phonons nothing is absorbed between the two.", "The transition across r²SCAN+rVV10's least direct gap, at a point near k = (0.47, 0.28, −0.18), is weak: its Kane energy 2|p|²/m is 0.20 eV, as a mean over polarisations. The first transition at that point whose mean Kane energy is 1 eV or more lies 0.52 eV higher.", "Some polarisation reaches 1 per μm at 5.78 eV, and at 6.14 eV all of them do, a spread of 0.36 eV. The first polarisation lies along b and the last at 10° from a, 90° apart.", "Up to 13 eV, the mean ε₂, smoothed by 0.1 eV, has peaks of 4.1 at 6.4 eV and 2.4 at 9.3 eV.", "Spin–orbit coupling, which is left out, narrows the least direct gap by 0.07 eV, and may move the onsets by as much.", "The remaining notes are on the crystal's structure and ground state.", "The crystal's relaxation moved far from the starting structure.", "Started from a learned potential's guess instead, DFT relaxes the crystal into another form, with space group Cc and 12.37 Å³ per atom, which is 24 meV per atom lower, and which the energy above the hull doesn't count."]}, "run_times": {"this_property": ["HSE06 single point with band energies (14 atoms, 30 k-points, bands at 9 k-points): 18 s on 16 vCPUs (Intel Xeon).", "r²SCAN+rVV10 single point with independent-particle optics (14 atoms, 96 k-points, 24-point k-mesh for the optics, 85 bands, k·p interpolation between the k-points): 41 s on 4 vCPUs (Intel Xeon).", "r²SCAN+rVV10 single point with independent-particle optics (14 atoms, 96 k-points, 1 k-point for the optics, 27 empty bands): 53 s on 4 vCPUs (Intel Xeon).", "Together these used 11 vCPU-minutes."]}}